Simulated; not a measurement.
{"formula": "V7Ga", "space_group": "I4/mmm", "property": "surface energy and work function", "of": {"face": "(1 1 0)", "terminations": ["4 V, with V3Ga at 1.50 Å beneath it as cut", "V3Ga, with 4 V at 1.50 Å beneath it as cut"]}, "method": {"name": "r²SCAN on a slab", "program": "dft", "known_error": "In our r²SCAN tests on four faces of Fe and Ni, work functions were 0.25 to 1.0 eV too low, and Fe's mean surface energy matched measurement; other magnets' are untested."}, "notes": ["The surface stress is rough: in our test on one face of a metal, it went from 0.8 to 1.9 N/m with the mesh and the thickness.", "The moments are sizes, for each element's outermost atoms, however deep those lie. Each is within a sphere whose radius is about 0.4 of its atom's shortest bond, so a change in that bond at the face changes the value by that alone.", "The cut breaks 49.4 V–V (2.55 to 3.00 Å) and 16.5 V–Ga (2.65 to 3.00 Å) bonds per nm², for the two new faces together.", "The slab's two sides differ, so its energy and stress are their means, and any pair of numbers is in the order of the terminations.", "The slab is bare and stoichiometric. A learned potential (PET-OMat) chose its cut and starting positions, from which r²SCAN relaxed it, with its middle held. A reconstruction may have been missed, and no other thickness was tried.", "The remaining notes are on the crystal's structure and ground state.", "r²SCAN can give a metal moments that are too large, or that the real one lacks, and can choose the wrong order."], "caution": "Some of these results are doubtful; see the notes after them.", "structure": {"cell": {"a": 4.246, "c": 12.129}, "sites": [["V", "2a", 0, 0, 0], ["V", "4e", 0, 0, 0.2471], ["V", "8g", 0, 0.5, 0.1309], ["Ga", "2b", 0, 0, 0.5]], "relaxed_in": "r²SCAN", "starting_structure": "a calculated one from the Alexandria database", "slab": {"atoms": 32, "thickness_A": 12.0, "surface_cell": {"a": 6.0, "b": 6.77, "gamma": 116.3}}}, "values": {"mean_surface_energy_J_per_m2": 2.35, "work_function_eV": [3.81, 3.47], "mean_tensile_surface_stress_averaged_over_directions_N_per_m": 1.7, "outer_atoms_move_out_from_slab_middle_A": [{"V": -0.07}, {"V": -0.1, "Ga": -0.1}], "moment_within_spheres_of_topmost_atoms_μB": [{"V": 1.89}, {"V": {"least": 1.45, "greatest": 1.95}}], "their_moment_within_spheres_in_the_crystal_μB": [{"V": 1.03}, {"V": 0.0}]}, "ground_state": {"method": "r²SCAN", "program": "dft", "energy_above_hull_meV_per_atom": 40, "magnetic_order": "antiferromagnetic"}, "notes_on_the_results": {"notes": ["Those differ slightly, which adds to the error of any difference between the runs, and can by itself fail a check.", "The slab was started in the crystal's magnetic order, and no other was tried, but the spins of some V atoms near a face turned over.", "The remaining notes are on the crystal's structure and ground state.", "The crystal lies 40 meV per atom above another structure of this formula, one from our own calculations in space group F4_132."]}, "run_times": {"this_property": ["The learned potential PET-OMat, first guess at the structure, which DFT may not use (8 atoms): 8 s on 4 vCPUs (Intel Xeon).", "The learned potential PET-OMat, screening and relaxations of candidate slabs, 3 runs (at most 96 atoms): from 26 s (1 face) to 3.2 min (14 faces) on 16 vCPUs, summing to 4.6 min.", "r²SCAN relaxation in a fixed cell (16 atoms, 81 k-points, spin-polarised, cell with vacuum, 6 steps): 5.0 min on 4 vCPUs (Intel Xeon 6975P-C).", "r²SCAN relaxation in a fixed cell, 2 runs (spin-polarised, cell with vacuum): 8.2 min (24 atoms, 81 k-points, 9 steps) and 11 min (48 atoms, 30 k-points, 7 steps) on 16 vCPUs (Intel Xeon).", "r²SCAN single point, 3 runs (spin-polarised): from 3.7 min (8 atoms, 1,782 k-points) to 8.8 min (8 atoms, 1,859 k-points) on 4 vCPUs (Intel Xeon), summing to 16 min.", "r²SCAN single point, 5 runs (spin-polarised): from 1.9 min (8 atoms, 1,768 k-points) to 11 min (48 atoms, 56 k-points, cell with vacuum) on 16 vCPUs (Intel Xeon), summing to 24 min.", "r²SCAN relaxation in a fixed cell, with its SCF unconverged (32 atoms, 36 k-points, spin-polarised, cell with vacuum): 33 min on 16 vCPUs (Intel Xeon).", "r²SCAN relaxation in a fixed cell (32 atoms, 36 k-points, spin-polarised, cell with vacuum, 6 steps): 66 min on 32 vCPUs (Intel Xeon).", "Together these used 58 vCPU-hours.", "These runs were for 4 cuts of its faces together."]}}